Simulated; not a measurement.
{"formula": "PtCu4Au5", "space_group": "P4/mmm", "property": "plasma frequency and Fermi velocity", "method": {"name": "r²SCAN", "program": "The DFT code and BoltzTraP2 26.3.1", "known_error": "In our tests on 28 metals, its plasma frequencies missed the measured ones by 13% in the median and were mostly too high, most of all in the magnets Fe and FeSn, at 1.7 and 2.6 times the measured."}, "notes": ["BoltzTraP2 interpolated the bands from 380 irreducible k-points. The sums over the Fermi surface are at 300 K, without spin–orbit coupling. The plasma frequency is Drude's, unscreened. All electrons are taken to have one mean free path λ, which isn't calculated. Correlations that make electrons heavier are left out."], "structure": {"cell": {"a": 2.876, "c": 17.977}, "sites": [["Pt", "1a", 0, 0, 0], ["Cu", "2g", 0, 0, 0.2069], ["Cu", "2g", 0, 0, 0.4022], ["Au", "1d", 0.5, 0.5, 0.5], ["Au", "2h", 0.5, 0.5, 0.1111], ["Au", "2h", 0.5, 0.5, 0.3047]], "relaxed_in": "r²SCAN", "starting_structure": "a calculated one from the Alexandria database"}, "values": {"plasma_frequency_eV": 7.11, "rms_fermi_velocity_1e5_m_per_s": 9.53, "resistivity_times_mean_free_path_1e-16_ohm_m2": 9.73, "lowest_plasma_frequency_eV": 7.09, "highest_plasma_frequency_eV": 7.12, "resistivity_times_mean_free_path_along_best_axis_1e-16_ohm_m2": 8.94, "resistivity_times_mean_free_path_along_worst_axis_1e-16_ohm_m2": 11.8}, "ground_state": {"method": "r²SCAN", "program": "dft", "energy_above_hull_meV_per_atom": 43, "magnetic_order": "none"}, "notes_on_the_results": {"notes": ["The plasma frequency is 7.12 eV in the ab plane and 7.09 along c, with a root mean square of 7.11. On their own k-mesh, these sums have 0.32 states per eV and atom at the Fermi level.", "The resistivity times λ is 8.94 × 10⁻¹⁶ Ω m² in the ab plane and 11.8 along c, with a harmonic mean of 9.73."]}, "run_times": {"this_property": ["r²SCAN single point with band energies (10 atoms, 392 k-points, bands at 70 k-points): 37 s on 4 vCPUs (Intel Xeon).", "r²SCAN single point with band energies, 4 runs (10 atoms, 392 k-points): from 8 s (bands at 162 k-points) to 14 s (bands at 320 k-points) on 16 vCPUs (AMD EPYC), summing to 46 s.", "BoltzTraP2, band interpolation and Boltzmann transport, 3 runs (10 atoms, 10 bands): from 12 s (162 irreducible k-points) to 18 s (380 irreducible k-points) on 4 vCPUs (AMD EPYC), summing to 43 s.", "Together these used 18 vCPU-minutes."]}}